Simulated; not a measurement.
{"formula": "VPt3", "space_group": "I4/mmm", "property": "relaxed structure and ground state", "method": {"name": "AM05", "program": "VASP 6.6.1", "in_general": "The crystal is relaxed with density functional theory in VASP, a plane-wave PAW code, using AM05, a GGA functional, with spin. DFT starts from a learned potential's guess (PET-MAD or PET-OMat) where that lies near the starting structure, and from the starting structure too where the guess goes far. A few collinear magnetic orders are tried wherever a moment survives, and the relaxation keeps the starting symmetry unless such an order lowers it. All this is at 0 K, for perfectly ordered crystals, without zero-point energy, spin–orbit coupling, a Hubbard U or long-range dispersion forces. VASP gives the energies, forces and stresses, and our own optimiser moves the atoms and the cell, with the stress corrected for the finite cutoff."}, "values": {"volume_Å3_per_atom": 14.3, "density_g_per_cm3": 18.47, "formation_energy_eV_per_atom": -0.471, "band_gap_eV": 0.0, "magnetic_order": "none"}, "structure": {"cell": {"a": 3.835, "c": 7.778}, "sites": [["V", "2a", 0, 0, 0], ["Pt", "2b", 0, 0, 0.5], ["Pt", "4d", 0, 0.5, 0.25]], "relaxed_in": "AM05", "starting_structure": "a measured one from the Crystallography Open Database", "before_relaxation": {"space_group": "I4/mmm", "cell": {"a": 3.861, "c": 7.824}, "sites": [["V", "2a", 0, 0, 0], ["Pt", "2b", 0, 0, 0.5], ["Pt", "4d", 0, 0.5, 0.25]]}}, "measured": ["Measured at an unlisted temperature: a = 3.861 Å and c = 7.824 Å (Dwight et al., Acta Crystallographica 14, 75, 1961; COD 2311011). The relaxed volume is 1.9% smaller."], "notes_on_the_results": {"notes": ["Relaxed VPt₃: space group I4/mmm, 4 atoms in the primitive cell, 14.30 Å³ per atom, 18.47 g/cm³", "Neighbours: V has 12 Pt (4 at 2.71 and 8 at 2.73 Å) [cuboctahedron]. Pt1 has 4 V at 2.71 Å and 8 Pt at 2.73 Å [cuboctahedron]. Pt2 has 8 Pt (4 at 2.71 and 4 at 2.73 Å) and 4 V at 2.73 Å [cuboctahedron]. The shortest V–V distance is 3.84 Å.", "Formation energy: −0.471 eV per atom, from bcc V (space group Im-3m) and fcc Pt (space group Fm-3m).", "Magnetism: no moments. Weak ones appear on a coarse mesh of k-points, but not on the finest.", "Band gap (AM05): none, so it is a metal. The density of states at the Fermi level, averaged over about 0.1 eV, is 0.99 per eV per atom."]}, "run_times": {"this_calculation": ["The learned potential PET-OMat, first guess at the structure, which DFT may not use (4 atoms): 9 s on 4 vCPUs (Intel Xeon).", "VASP, AM05 single point, 15 runs: from 24 s (4 atoms, 400 k-points, light settings) to 11 min (8 atoms, 1,000 k-points, spin-polarised) on 16 vCPUs, summing to 33 min.", "The learned potential PET-OMat, finite-difference Hessian to precondition DFT's relaxation, 6 runs (4 atoms): 8 to 9 s each on 4 vCPUs (Intel Xeon), summing to 52 s.", "VASP, AM05 relaxation, 6 runs (4 atoms, spin-polarised): from 2.3 min (400 k-points, 4 steps) to 9.1 min (2,000 k-points, 5 steps) on 16 vCPUs, summing to 31 min.", "VASP, AM05 single point with band energies (4 atoms, 800 k-points, bands at 199 k-points): 55 s on 16 vCPUs (AMD EPYC).", "Together these used 17 vCPU-hours."]}}